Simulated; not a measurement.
{"formula": "Ti5Sn2", "space_group": "C2/m", "property": "relaxed structure and formation energy", "method": {"name": "r²SCAN", "program": "dft", "known_error": "On alloys and other crystals with few anions or none in our tests, it missed measured formation enthalpies by 0.05 eV per atom and volumes by 1.5% on average. Its competing phases and elements may have used any of our builds. Put on one zero, their energies agreed within 0.13 meV per atom in nine of ten, but about one magnetic run in fifty ended in another state."}, "notes": ["A learned potential took the relaxation's first steps, and DFT finished it. No distortion of lower symmetry was looked for, except any that an order of spins or orbitals brings, so the crystal may be unstable against one.", "The values with spin–orbit coupling rest on a further run, with no atom moved and the spins started along c. All the others leave it out.", "The hull is built from a list of measured and predicted phases of these elements, in the same method. Most of those were relaxed by a learned potential and then loosely by DFT, which in a few left the potential's cell as it was.", "In our tests the cohesive energies of 22 transition metals missed by 0.4 eV per atom on average, and a compound carries its elements' errors in proportion.", "The states at the Fermi level are averaged over about 0.1 eV.", "A label such as Ti1 counts that element's sites, in the structure's order.", "The formation energy is relative to ω-Ti (lower in r²SCAN than its usual form) and grey Sn.", "r²SCAN puts grey tin, the reference for Sn, about 0.1 eV per atom too far below white tin, the metal (against the real difference in Mehl et al., arXiv:2010.07168). So a metal's formation energy can be about 0.1 eV too high for each Sn atom, as our fit to measured intermetallics also finds, with a wide scatter. That changes its energy above the hull only where elemental Sn is a competing phase.", "r²SCAN can give a metal moments that are too large, or that the real one lacks, and can choose the wrong order."], "caution": "Some of these results are doubtful; see the notes after them.", "structure": {"cell": {"a": 9.786, "b": 3.758, "c": 6.989, "beta": 96.17}, "sites": [["Ti", "2a", 0, 0, 0], ["Ti", "4i", 0.1449, 0, 0.4251], ["Ti", "4i", 0.2921, 0, 0.8626], ["Sn", "4i", 0.4217, 0, 0.2772]], "relaxed_in": "r²SCAN", "before_relaxation": {"source": "a calculated one from the Alexandria database", "space_group": "C2/m", "cell": {"a": 9.765, "b": 3.78, "c": 6.949, "beta": 96.09}, "sites": [["Ti", "2a", 0, 0, 0], ["Ti", "4i", 0.145, 0, 0.4233], ["Ti", "4i", 0.2919, 0, 0.8643], ["Sn", "4i", 0.4215, 0, 0.2777]]}}, "values": {"formation_energy_eV_per_atom": -0.328, "energy_above_hull_meV_per_atom": 32, "cohesive_energy_eV_per_atom": 4.61, "band_gap_eV": 0.0, "states_at_fermi_level_per_eV_per_atom": 0.73, "unenhanced_sommerfeld_coefficient_mJ_per_K2_per_mol_of_atoms": 1.72, "density_g_per_cm3": 6.2, "volume_Å3_per_atom": 18.25, "magnetic_order": "antiferromagnetic", "kind_of_order_is_decided_in_this_method": true, "net_moment_μB_per_formula_unit": 0.0, "formation_energy_with_spin_orbit_eV_per_atom": -0.329, "band_gap_with_spin_orbit_eV": 0.0, "states_at_fermi_level_with_spin_orbit_per_eV_per_atom": 0.73, "dimensions_of_bonding": 3, "is_polar": false, "nearest_neighbours_Å": {"Ti–Sn": 2.86, "Ti–Ti": 2.86}, "neighbours": {"Ti1": "8 Ti (4 at 2.86, 2 at 3.11 and 2 at 3.15 Å) and 4 Sn at 2.86 Å [cuboctahedron]", "Ti2": "7 Ti at 2.87 to 3.24 Å and 5 Sn (2 at 2.93, 2 at 2.98 and 1 at 3.00 Å) [cuboctahedron]", "Ti3": "8 Ti at 2.86 to 3.24 Å and 4 Sn (2 at 2.90, 1 at 3.04 and 1 at 3.06 Å) [cuboctahedron]", "Sn": "11 Ti at 2.86 to 3.06 Å and 1 Sn at 3.32 Å"}, "lowest_mixture_of_other_formulas": [{"formula": "Ti3Sn", "space_group": "Pm-3n", "share_of_atoms": 0.571, "formation_energy_eV_per_atom": -0.344, "structure_is_by_analogy": true}, {"formula": "Ti2Sn", "space_group": "P6_3/mmc", "share_of_atoms": 0.429, "formation_energy_eV_per_atom": -0.382, "structure_is_from": "the Materials Project"}], "energy_above_that_mixture_meV_per_atom": 32}, "notes_on_the_results": {"notes": ["Another structure of this formula, one from Alexandria in space group C2/m too, lies 5 meV per atom above the crystal, which counts as a tie, and has nearly the same volume.", "In its magnetic order, a distortion strains the crystal by up to 0.4% and shifts atoms by up to 0.02 Å, which is averaged out in the structure that is given."]}, "run_times": {"relaxation_and_ground_state": ["The learned potential PET-MAD, first guess at the structure, which DFT may not use (7 atoms): 14 s on 4 vCPUs (AMD EPYC).", "r²SCAN single point, 2 runs (7 atoms): 12 s (384 k-points, light settings) and 14 s (72 k-points, spin-polarised) on 4 vCPUs (AMD EPYC).", "r²SCAN single point, 33 runs (spin-polarised): from 8 s (7 atoms, 384 k-points, light settings) to 49 s (14 atoms, 384 k-points) on 16 vCPUs (AMD EPYC), summing to 9.8 min.", "r²SCAN relaxation, 3 runs (spin-polarised): from 24 s (14 atoms, 150 k-points, 6 steps) to 41 s (14 atoms, 175 k-points, 6 steps) on 16 vCPUs (AMD EPYC), summing to 93 s.", "r²SCAN single point with band energies (14 atoms, 384 k-points, bands at 517 k-points, spin-polarised): 1.7 min on 16 vCPUs (AMD EPYC).", "r²SCAN single point with density of states (14 atoms, 96 k-points, 768-point k-mesh for the density of states, spin-polarised): 36 s on 16 vCPUs (AMD EPYC).", "r²SCAN+SOC single point with density of states (14 atoms, 96 k-points, 768-point k-mesh for the density of states): 2.9 min on 16 vCPUs (AMD EPYC).", "Together these used 4.5 vCPU-hours."]}}